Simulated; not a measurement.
{"formula": "Ti5MoPt4", "space_group": "P4/mmm", "property": "magnetic moments under pressure", "method": {"name": "r²SCAN, from cells of slightly less and more volume with the shape and atoms relaxed, at 0 K", "program": "dft", "known_error": "In our tests of r²SCAN on three strongly magnetic metals, the net moment's fall with pressure was within 12% of the measured one in two of them, but three times too small in YFe₂, and in 29 crystals whose d ln m/d ln V was 1 or more, another meta-GGA found no magnetic order in half, and typically differed by a factor of two in the rest."}, "notes": ["The values leave out spin–orbit coupling."], "caution": "The crystal's structure or ground state is in some doubt; see the notes after the results.", "values": {"log_moment_slope_with_log_volume": 2.53, "hydrostatic_bulk_modulus_GPa": 196}, "structure": {"cell": {"a": 3.28, "c": 14.593}, "sites": [["Ti", "1a", 0, 0, 0], ["Ti", "2g", 0, 0, 0.1977], ["Ti", "2g", 0, 0, 0.4013], ["Mo", "1d", 0.5, 0.5, 0.5], ["Pt", "2h", 0.5, 0.5, 0.0973], ["Pt", "2h", 0.5, 0.5, 0.2929]], "relaxed_in": "r²SCAN", "starting_structure": "a calculated one from the Alexandria database"}, "ground_state": {"method": "r²SCAN", "program": "dft", "energy_above_hull_meV_per_atom": 97, "magnetic_order": "antiferromagnetic"}, "notes_on_the_results": {"notes": ["With 2% less and more volume (steps of 0.02 in ln V), and the shape and atoms relaxed, in the same magnetic order, the pressure changes by +4.09 and −3.74 GPa, which is a bulk modulus of 196 GPa. Each 1% of volume changes a by 0.36% and c by 0.28%.", "The integral of the spin density's size, which is 0.17 μB per atom, changes by −5.28% when squeezed and by +4.83% when stretched, so d ln m/d ln V is 2.53.", "The remaining notes are on the crystal's structure and ground state.", "DFT often gives a metal weak moments that the real one lacks, so this one's may not be real.", "In its magnetic order, a distortion strains the crystal by up to 0.2%, which is averaged out in the structure that is given."]}, "run_times": {"this_property": ["r²SCAN relaxation in a fixed cell, 8 runs (20 atoms, 312 k-points, spin-polarised): from 1.8 min to 5.3 min (both of those: 3 steps) on 16 vCPUs (Intel Xeon), summing to 22 min."]}}